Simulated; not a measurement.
{"material": "amorphous Si₀.₆Ge₀.₄O₂ on GaN", "family": "amorphous insulators on GaN and silicon carbide", "design": {"channel": "GaN", "host": "Si", "guest": "Ge", "share": 0.4, "nitrogen": 0}, "what": "one cell of amorphous Si₀.₆Ge₀.₄O₂", "formula": "Ge15O76Si23", "method": "Quenched from the melt with the learned potential PET-MAD, which also gave the vibrations, and relaxed with its cell in r²SCAN (our DFT code). The gap with vibrations is from one snapshot, so its difference from the gap at rest is noisy. A gap is at Γ. It passes over one filled level for every 20 anions, and up to as many empty ones that are spread over fewer than ten atoms. The optical permittivity is from r²SCAN in VASP.", "check_against_measurements": {"summary": "Barriers for holes were compared with 18 photoemission values from three groups, mostly of simple oxides on GaN. A change of insulator within one group's values was 0.63 eV off, against 1.03 eV for predicting no change, but among the metal oxides alone it was hardly better than predicting no change. Barriers for electrons failed the same check (1.6 eV off, no better than no change), and oxynitrides, the interface's own dipole and the other properties are unchecked.", "properties": {"barrier for holes": {"bar": "missed, with an error in a change of 0.63 eV, where 0.5 was allowed and predicting no change gives 1.03", "least_change_taken_as_resolved": "0.65 eV"}}, "failed": {"barrier for electrons": "an error in a change of 1.63 eV, against a bar of 0.50 and 1.60 for predicting no change"}}, "known_limit": "Against 12 measured cases on GaN and SiC, ten of this method's conduction edges were within about 0.8 eV, as often high as low. MgO's was about 3 eV too low, and that of an oxide of Al and Ti 1.5 eV too high. So a change in the barrier for electrons between insulators was no better than predicting none.", "caveats": ["By our own rule, a cell is partly crystallised if its cations' strongest Bragg peak is over half a perfect crystal's. Glassy ones have 0.15 to 0.4 of it, and some lie between.", "The hybrid's gaps of these glasses can miss those of real films by about 2 eV either way. Silica's is 9.9 eV against a measured 8.9 (Afanas'ev and Stesmans, 2000), and MgO's barriers on GaN are 2.3 eV for holes and 0.1 for electrons, against a measured 1.2 and 2.8 (Supardan and colleagues, 2019)."], "quench_ps": 14.1, "partly_crystallised": false, "density_g_cm3": 2.771, "optical_permittivity_zz": 2.207, "gap_ev": {"r2scan": 4.217, "hse06": 5.426, "dielectric_dependent_pbe0": 8.372, "dielectric_dependent_pbe0_with_vibrations": 7.996}, "cations": {"Ge": {"anions_around": 4.067, "median_bond_angstrom": 1.746}, "Si": {"anions_around": 4.0, "median_bond_angstrom": 1.621}}, "largest_force_left_ev_angstrom": 0.058, "structure_from_learned_potential": {"lattice_angstrom": [[12.044, 0.0, 0.0], [0.0, 12.044, 0.0], [0.0, 0.0, 12.044]], "sites_fractional": [["Ge", 0.6769, 0.1181, 0.4064], ["O", 0.7261, 0.3929, 0.0083], ["O", 0.6905, 0.4488, 0.5343], ["O", 0.8887, 0.5187, 0.614], ["O", 0.4369, 0.383, 0.1687], ["O", 0.1192, 0.8303, 0.6936], ["Ge", 0.8974, 0.9317, 0.432], ["Ge", 0.631, 0.1169, 0.1297], ["O", 0.0947, 0.5019, 0.3905], ["Si", 0.6922, 0.7914, 0.4531], ["O", 0.029, 0.2308, 0.8451], ["O", 0.9265, 0.3078, 0.0403], ["Si", 0.3855, 0.1504, 0.0257], ["O", 0.2553, 0.6607, 0.7317], ["O", 0.2394, 0.8166, 0.497], ["O", 0.7689, 0.6046, 0.9845], ["O", 0.6582, 0.7638, 0.0935], ["Si", 0.1625, 0.8719, 0.0607], ["O", 0.919, 0.0701, 0.0042], ["O", 0.1401, 0.9777, 0.1396], ["Si", 0.4352, 0.5718, 0.9579], ["Ge", 0.9415, 0.937, 0.9402], ["O", 0.8179, 0.3855, 0.2121], ["O", 0.4546, 0.2871, 0.3683], ["Ge", 0.7803, 0.3425, 0.7705], ["Si", 0.2685, 0.3698, 0.9353], ["O", 0.0707, 0.386, 0.2115], ["O", 0.0709, 0.8746, 0.9616], ["O", 0.8729, 0.4464, 0.8178], ["O", 0.4517, 0.512, 0.3231], ["O", 0.3977, 0.9216, 0.3894], ["O", 0.1189, 0.1865, 0.072], ["O", 0.3148, 0.1111, 0.1334], ["O", 0.1073, 0.205, 0.4701], ["Si", 0.1976, 0.155, 0.557], ["Si", 0.36, 0.736, 0.7722], ["O", 0.5145, 0.5433, 0.6123], ["O", 0.2078, 0.5654, 0.2144], ["O", 0.9497, 0.2165, 0.3065], ["Si", 0.1592, 0.4586, 0.2819], ["Ge", 0.7949, 0.7273, 0.0569], ["O", 0.6475, 0.4023, 0.7448], ["Si", 0.1971, 0.6973, 0.2414], ["O", 0.1913, 0.0222, 0.5631], ["O", 0.4553, 0.7396, 0.6793], ["O", 0.1083, 0.7132, 0.3401], ["Si", 0.8033, 0.3233, 0.094], ["Ge", 0.4598, 0.2304, 0.501], ["O", 0.62, 0.8932, 0.3968], ["O", 0.6747, 0.9935, 0.0705], ["Ge", 0.5167, 0.9398, 0.3114], ["Si", 0.8541, 0.7224, 0.3054], ["Si", 0.9615, 0.4955, 0.7261], ["Si", 0.397, 0.3856, 0.2996], ["O", 0.5018, 0.8808, 0.9496], ["Ge", 0.4924, 0.5218, 0.182], ["O", 0.6253, 0.7201, 0.5438], ["O", 0.6328, 0.5301, 0.1488], ["Si", 0.3751, 0.9218, 0.9231], ["Si", 0.1121, 0.293, 0.7578], ["Ge", 0.1315, 0.8927, 0.561], ["O", 0.3494, 0.4748, 0.9285], ["Si", 0.3413, 0.7976, 0.4143], ["O", 0.0071, 0.0237, 0.3874], ["O", 0.8672, 0.6859, 0.175], ["O", 0.3395, 0.2654, 0.9796], ["O", 0.4239, 0.6093, 0.0887], ["O", 0.7258, 0.7118, 0.3486], ["O", 0.1558, 0.1412, 0.2803], ["O", 0.34, 0.8662, 0.8059], ["O", 0.1542, 0.7586, 0.1306], ["O", 0.1565, 0.2015, 0.674], ["O", 0.8892, 0.8524, 0.3073], ["O", 0.7419, 0.2054, 0.1237], ["O", 0.0871, 0.6407, 0.5511], ["O", 0.7111, 0.2527, 0.3665], ["Si", 0.0501, 0.6252, 0.4239], ["O", 0.5087, 0.3266, 0.5961], ["O", 0.4094, 0.6768, 0.8822], ["Si", 0.6725, 0.5169, 0.0187], ["O", 0.8456, 0.8317, 0.9703], ["O", 0.998, 0.8654, 0.5191], ["O", 0.595, 0.0741, 0.2764], ["O", 0.8248, 0.3108, 0.6338], ["O", 0.2875, 0.8776, 0.0138], ["O", 0.9207, 0.6404, 0.39], ["O", 0.0505, 0.3974, 0.7001], ["O", 0.8816, 0.3967, 0.4362], ["O", 0.9279, 0.0068, 0.8087], ["O", 0.3104, 0.7499, 0.2915], ["O", 0.4251, 0.7067, 0.4692], ["O", 0.0249, 0.6081, 0.766], ["Ge", 0.0657, 0.3201, 0.0833], ["Si", 0.0498, 0.1458, 0.3635], ["O", 0.2235, 0.3406, 0.8138], ["O", 0.7937, 0.2183, 0.8468], ["O", 0.5582, 0.1203, 0.4923], ["O", 0.5136, 0.1661, 0.0661], ["Ge", 0.9176, 0.1419, 0.8734], ["O", 0.3765, 0.057, 0.9279], ["Si", 0.1819, 0.1033, 0.1566], ["Ge", 0.8421, 0.308, 0.3317], ["Si", 0.504, 0.6735, 0.5742], ["Ge", 0.582, 0.8808, 0.0675], ["O", 0.1583, 0.4012, 0.0074], ["O", 0.8003, 0.0543, 0.4304], ["O", 0.5626, 0.5281, 0.9419], ["O", 0.3271, 0.1876, 0.5347], ["Ge", 0.1193, 0.6857, 0.6854], ["O", 0.7946, 0.8517, 0.5108], ["O", 0.4876, 0.8974, 0.1779], ["Si", 0.5896, 0.4312, 0.6226], ["Si", 0.821, 0.4203, 0.5517], ["O", 0.2645, 0.3816, 0.3168]]}, "structure_after_r2scan": {"lattice_angstrom": [[11.823, -0.054, -0.185], [-0.054, 11.91, 0.292], [-0.185, 0.292, 12.569]], "sites_fractional": [["Ge", 0.6787, 0.1179, 0.4006], ["O", 0.7343, 0.388, 0.0142], ["O", 0.6787, 0.4566, 0.5237], ["O", 0.8819, 0.5211, 0.5992], ["O", 0.4269, 0.3766, 0.1738], ["O", 0.1473, 0.8259, 0.6788], ["Ge", 0.8932, 0.9295, 0.4443], ["Ge", 0.638, 0.1157, 0.1324], ["O", 0.0956, 0.4955, 0.3927], ["Si", 0.6828, 0.7892, 0.4506], ["O", 0.0247, 0.2111, 0.8025], ["O", 0.9391, 0.3148, 0.0443], ["Si", 0.3871, 0.1436, 0.0298], ["O", 0.2553, 0.6513, 0.7453], ["O", 0.2183, 0.8617, 0.4676], ["O", 0.7801, 0.6041, 0.0077], ["O", 0.6536, 0.7553, 0.1092], ["Si", 0.1591, 0.8671, 0.06], ["O", 0.9239, 0.079, 0.9875], ["O", 0.1458, 0.9732, 0.1335], ["Si", 0.444, 0.5667, 0.953], ["Ge", 0.9321, 0.9377, 0.9443], ["O", 0.8331, 0.3834, 0.2097], ["O", 0.464, 0.2816, 0.3676], ["Ge", 0.7718, 0.3443, 0.7527], ["Si", 0.2685, 0.3683, 0.9386], ["O", 0.0822, 0.3864, 0.2161], ["O", 0.0647, 0.8761, 0.9638], ["O", 0.8655, 0.4489, 0.7987], ["O", 0.4618, 0.5107, 0.3119], ["O", 0.3962, 0.9386, 0.3799], ["O", 0.125, 0.1893, 0.0839], ["O", 0.3234, 0.1059, 0.1392], ["O", 0.1236, 0.2057, 0.4609], ["Si", 0.2054, 0.1633, 0.56], ["Si", 0.3612, 0.7356, 0.774], ["O", 0.4956, 0.546, 0.6011], ["O", 0.2162, 0.5695, 0.2293], ["O", 0.9573, 0.2134, 0.3128], ["Si", 0.1651, 0.4584, 0.2919], ["Ge", 0.7943, 0.7256, 0.0788], ["O", 0.6379, 0.4069, 0.7279], ["Si", 0.1931, 0.7016, 0.2457], ["O", 0.1702, 0.0384, 0.6012], ["O", 0.4445, 0.7435, 0.6747], ["O", 0.1062, 0.7094, 0.3407], ["Si", 0.817, 0.3204, 0.0987], ["Ge", 0.4657, 0.2236, 0.497], ["O", 0.6192, 0.8925, 0.3826], ["O", 0.6795, 0.9886, 0.0855], ["Ge", 0.5127, 0.9451, 0.3015], ["Si", 0.8532, 0.7224, 0.3211], ["Si", 0.9541, 0.501, 0.7109], ["Si", 0.4023, 0.3832, 0.3017], ["O", 0.5034, 0.8754, 0.9604], ["Ge", 0.4927, 0.514, 0.1747], ["O", 0.6042, 0.7241, 0.5346], ["O", 0.6358, 0.5146, 0.1487], ["Si", 0.3735, 0.9133, 0.9293], ["Si", 0.1132, 0.2985, 0.7451], ["Ge", 0.1247, 0.909, 0.5606], ["O", 0.3572, 0.4693, 0.9213], ["Si", 0.3252, 0.8205, 0.4072], ["O", 0.0175, 0.0182, 0.4081], ["O", 0.8681, 0.6906, 0.1969], ["O", 0.3383, 0.259, 0.9802], ["O", 0.4269, 0.6014, 0.0767], ["O", 0.723, 0.7067, 0.3592], ["O", 0.1602, 0.1226, 0.2818], ["O", 0.3437, 0.8637, 0.8136], ["O", 0.1421, 0.7548, 0.1346], ["O", 0.1851, 0.2437, 0.6557], ["O", 0.89, 0.8534, 0.3257], ["O", 0.7568, 0.1989, 0.1298], ["O", 0.1084, 0.6351, 0.5463], ["O", 0.7134, 0.2533, 0.3553], ["Si", 0.0561, 0.6187, 0.4277], ["O", 0.5006, 0.3272, 0.5841], ["O", 0.426, 0.6739, 0.875], ["Si", 0.681, 0.5109, 0.0269], ["O", 0.8371, 0.8368, 0.994], ["O", 0.9853, 0.8689, 0.5451], ["O", 0.5942, 0.0791, 0.2731], ["O", 0.8139, 0.312, 0.6236], ["O", 0.2834, 0.8604, 0.0119], ["O", 0.9222, 0.6374, 0.4046], ["O", 0.0482, 0.4067, 0.6924], ["O", 0.8744, 0.397, 0.4327], ["O", 0.9037, 0.9941, 0.8112], ["O", 0.3022, 0.7705, 0.2896], ["O", 0.3928, 0.7209, 0.4754], ["O", 0.016, 0.6162, 0.7457], ["Ge", 0.0783, 0.3256, 0.0933], ["Si", 0.0606, 0.1388, 0.3664], ["O", 0.2066, 0.3411, 0.8285], ["O", 0.7864, 0.2196, 0.8322], ["O", 0.5703, 0.1184, 0.4919], ["O", 0.5205, 0.1638, 0.0616], ["Ge", 0.9094, 0.1367, 0.853], ["O", 0.3713, 0.0492, 0.9404], ["Si", 0.1882, 0.0969, 0.1619], ["Ge", 0.8494, 0.3075, 0.3308], ["Si", 0.4823, 0.6807, 0.5709], ["Ge", 0.5816, 0.8772, 0.0775], ["O", 0.1714, 0.407, 0.0178], ["O", 0.8052, 0.0559, 0.4289], ["O", 0.5739, 0.5248, 0.945], ["O", 0.3383, 0.1633, 0.5303], ["Ge", 0.1268, 0.6823, 0.6764], ["O", 0.7826, 0.8495, 0.5127], ["O", 0.4825, 0.8994, 0.176], ["Si", 0.578, 0.4367, 0.6091], ["Si", 0.8114, 0.4229, 0.54], ["O", 0.2714, 0.3812, 0.3324]]}, "run_times": ["r²SCAN and HSE06 on the channel's crystal in our DFT code (4 atoms): 11 s on 16 vCPUs (Intel Xeon).", "melt, quench and vibrations of the glass with PET-MAD, 6 runs (114 atoms): 1,279 to 2,424 s each on 4 vCPUs (AMD EPYC, Intel Xeon).", "r²SCAN relaxation of the glass in our DFT code, 6 runs (114 atoms): 92 to 279 s each on 16 vCPUs (AMD EPYC, Intel Xeon).", "levels of the glass in our DFT code, once with HSE06 and twice with dielectric-dependent PBE0, 6 runs (114 atoms): 265 to 495 s each on 16 vCPUs (AMD EPYC, Intel Xeon).", "melt and quench of the insulator on the channel with PET-MAD, 10 runs (297 atoms): 797 to 2,267 s each on 16 vCPUs (AMD EPYC, Intel Xeon).", "r²SCAN relaxation of the stack in our DFT code, 10 runs (387 atoms): 276 to 1,215 s each on 16 vCPUs (AMD EPYC, Intel Xeon)."]}